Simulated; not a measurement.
{"formula": "Rb3CeBi3S8", "space_group": "R-3m", "property": "effective masses", "method": {"name": "r²SCAN+rVV10 without spin–orbit coupling or phonons, as the bare bands' conductivity masses, averaged over each edge's carriers at 300 K", "program": "The DFT code and BoltzTraP2 26.3.1"}, "notes": ["A carrier's mass is the harmonic mean over directions.", "The distance to the next band is the least at one k-point, among the states within 0.1 eV of the edge.", "A density-of-states mass gives the effective density of states at 300 K, and can lie under the conductivity mass where a band isn't parabolic.", "Spin–orbit coupling on its heavy atoms can change the masses markedly.", "Values are capped at 50 mₑ. A heavier mass is only rough, and the interpolation's noise can make it far too light.", "Coordinates of k are in the reciprocal axes of the conventional cell.", "The remaining notes are on the crystal's structure and ground state.", "r²SCAN leaves the 4f electron of trivalent Ce at the Fermi level, which can make an insulator a metal. A partly filled 4f shell has several states in r²SCAN, and a calculation can end in one that is up to 0.1 eV per atom above the lowest."], "caution": "Some of these results are doubtful; see the notes after them.", "structure": {"cell": {"a": 8.178, "c": 23.307}, "sites": [["Rb", "9d", 0.5, 0, 0.5], ["Ce", "3a", 0, 0, 0], ["Bi", "9e", 0.5, 0, 0], ["S", "6c", 0, 0, 0.2659], ["S", "18h", 0.1618, 0.8382, 0.0646]], "relaxed_in": "r²SCAN+rVV10", "starting_structure": "a calculated one from the Alexandria database"}, "values": {"electron_mass_mₑ": "over 50", "electron_masses_by_direction_mₑ": {"in the ab plane": "over 50", "along c": "over 50"}, "electron_density_of_states_mass_mₑ": 21, "effective_density_of_conduction_states_at_300_K_per_cm3": 2.5e+21, "conduction_bottom_at": "zone-boundary point k = (0, 0, 1.5)", "distance_to_the_next_conduction_band_eV": 0.15, "hole_mass_mₑ": 1.3, "hole_masses_by_direction_mₑ": {"in the ab plane": 1.0, "along c": 4.3}, "hole_density_of_states_mass_mₑ": 3.7, "effective_density_of_valence_states_at_300_K_per_cm3": 1.8e+20, "valence_top_at": "zone-boundary point k = (0.5, 0, 0.5)", "distance_to_the_next_valence_band_eV": 0.0}, "ground_state": {"method": "r²SCAN+rVV10", "program": "dft", "energy_above_hull_meV_per_atom": 18, "magnetic_order": "none"}, "notes_on_the_results": {"notes": ["Electrons, whose edge lies at the zone-boundary point k = (0, 0, 1.5): 260 mₑ in the ab plane and 11000 along c, with a harmonic mean of 380. Their density-of-states mass, with all bands and valleys, is 21.2 mₑ. At the edge's own wavevector, the next band lies 0.15 eV higher. Among the states within 0.1 eV of the edge, that vertical distance is no smaller.", "The conduction band may be cerium's 4f, which r²SCAN misplaces.", "The remaining notes are on the crystal's structure and ground state.", "Spin–orbit coupling narrows the gap in r²SCAN+rVV10 little, if at all. In our tests on such compounds of Pb, Bi or Po, that gap was typically 20 to 30% narrower than HSE06's, which may itself be too wide.", "Its Ce comes out tetravalent, with no moment, which is doubtful in a compound without N, O, F or Cl: in our tests Ce was trivalent in all 30 such compounds that had a gap and a measured structure, though most of their formulas ask for that. So the real crystal, if it exists, may have moments on Ce, and then a narrower gap or none, whatever the method's usual error."], "on_the_method": {"known_error": "We have no test on bands as narrow as its electrons', whose masses depend strongly on the functional, and whose real carriers often hop as small polarons."}}, "run_times": {"this_property": ["r²SCAN+rVV10 single point with band energies, 6 runs (15 atoms, 25 k-points): from 9 s (bands at 19 k-points) to 44 s (bands at 255 k-points) on 16 vCPUs (Intel Xeon), summing to 2.9 min.", "BoltzTraP2, band interpolation and Boltzmann transport (15 atoms, 10 bands, 556 irreducible k-points): 18 s on 4 vCPUs (AMD EPYC).", "Together these used 47 vCPU-minutes."]}}